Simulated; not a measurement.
{"material": "amorphous Al₀.₆Nd₀.₄O₁.₀₉N₀.₂₇ on GaN", "family": "amorphous insulators on GaN and silicon carbide", "design": {"channel": "GaN", "host": "Al", "guest": "Nd", "share": 0.4, "nitrogen": 0.2}, "what": "one periodic stack of amorphous Al₀.₆Nd₀.₄O₁.₀₉N₀.₂₇ and GaN(0001), with two interfaces", "formula": "Al30Ga120Nd20H18N136O60", "method": "Quenched from the melt with the learned potential PET-MAD, and partly relaxed in r²SCAN (our DFT code) with the channel's inner planes held. The barriers use this stack's line-up, HSE06 edges for the channel, and dielectric-dependent PBE0 edges for the vibrating glass. The channel is two mirrored halves, whose backs are capped with hydrogen and face each other across a gap.", "check_against_measurements": {"summary": "Barriers for holes were compared with 18 photoemission values from three groups, mostly of simple oxides on GaN. A change of insulator within one group's values was 0.63 eV off, against 1.03 eV for predicting no change, but among the metal oxides alone it was hardly better than predicting no change. Barriers for electrons failed the same check (1.6 eV off, no better than no change), and oxynitrides, the interface's own dipole and the other properties are unchecked.", "properties": {"barrier for holes": {"bar": "missed, with an error in a change of 0.63 eV, where 0.5 was allowed and predicting no change gives 1.03", "least_change_taken_as_resolved": "0.65 eV"}}, "failed": {"barrier for electrons": "an error in a change of 1.63 eV, against a bar of 0.50 and 1.60 for predicting no change"}}, "known_limit": "Against 12 measured cases on GaN and SiC, ten of this method's conduction edges were within about 0.8 eV, as often high as low. MgO's was about 3 eV too low, and that of an oxide of Al and Ti 1.5 eV too high. So a change in the barrier for electrons between insulators was no better than predicting none. Where our DFT code holds a lanthanide's 4f shell in the core, it uses pslibrary's PAW files with an added f projector. That projector was set by agreement with VASP, so a repeat in VASP isn't wholly independent.", "caveats": ["The learned potential treated Nd as La. DFT has Nd with its 4f shell in the core, so the edges leave out any 4f levels.", "By our own rule, a cell is partly crystallised if its cations' strongest Bragg peak is over half a perfect crystal's. Glassy ones have 0.15 to 0.4 of it, and some lie between.", "The hybrid's gaps of these glasses can miss those of real films by about 2 eV either way. Silica's is 9.9 eV against a measured 8.9 (Afanas'ev and Stesmans, 2000), and MgO's barriers on GaN are 2.3 eV for holes and 0.1 for electrons, against a measured 1.2 and 2.8 (Supardan and colleagues, 2019)."], "against_photoemission": "This very pair wasn't compared. In the check's Al₂O₃ on GaN, the insulator's conduction edge over the channel's valence edge is 0.13 eV above the median of 3 series of measurements (whose values span 0.8 eV), and the barrier for holes is within 0.1 eV of the median of 2 series of measurements (whose values span 0.8 eV). In the check's Al₀.₆₄Ti₀.₃₆O₁.₆₈ on GaN, the insulator's conduction edge over the channel's valence edge is 1.55 eV above one group's measured value, and the barrier for holes is 0.66 eV above one group's measured value. Nitrogen moves the valence edge, and this design may miss by another amount.", "quench_ps": 13.8, "partly_crystallised": false, "strongest_bragg_peak_of_the_cations": 0.196, "barriers_ev": {"electrons": 1.572, "holes": 0.031}, "r2scan_gap_at_one_k_point_ev": 1.35, "largest_force_left_ev_angstrom": 0.096, "structure_from_learned_potential": {"lattice_angstrom": [[9.567, 5.524, 0.0], [-9.567, 5.524, 0.0], [0.0, 0.0, 47.108]], "sites_fractional": [["Ga", 0.0045, 0.4985, 0.5957], ["Ga", 0.1674, 0.8243, 0.5951], ["Ga", 0.9998, 0.0019, 0.5914], ["Ga", 0.1705, 0.3315, 0.596], ["Ga", 0.343, 0.6632, 0.5978], ["Ga", 0.3235, 0.1471, 0.5982], ["Ga", 0.4943, 0.488, 0.5968], ["Ga", 0.6694, 0.8366, 0.5927], ["Ga", 0.5059, 0.0013, 0.5947], ["Ga", 0.6691, 0.331, 0.5937], ["Ga", 0.8314, 0.6658, 0.5969], ["Ga", 0.8409, 0.1721, 0.5954], ["N", 0.1742, 0.6622, 0.5829], ["N", 0.3338, 0.9921, 0.582], ["N", 0.1701, 0.1649, 0.581], ["N", 0.3376, 0.4977, 0.582], ["N", 0.5004, 0.8327, 0.5816], ["N", 0.4951, 0.3217, 0.5832], ["N", 0.6621, 0.6612, 0.5834], ["N", 0.8345, 0.0034, 0.5801], ["N", 0.6728, 0.1679, 0.5811], ["N", 0.8368, 0.5019, 0.5826], ["N", 0.9988, 0.8292, 0.5822], ["N", 0.0052, 0.3342, 0.5812], ["Ga", 0.1683, 0.6659, 0.5409], ["Ga", 0.3334, 0.9998, 0.5406], ["Ga", 0.1684, 0.1677, 0.5401], ["Ga", 0.3339, 0.5, 0.5407], ["Ga", 0.4988, 0.8328, 0.5403], ["Ga", 0.4984, 0.3313, 0.541], ["Ga", 0.6657, 0.665, 0.5408], ["Ga", 0.8334, 0.0012, 0.5393], ["Ga", 0.6677, 0.1666, 0.5399], ["Ga", 0.8345, 0.5007, 0.5407], ["Ga", 0.9997, 0.832, 0.5403], ["Ga", 0.0009, 0.3334, 0.5403], ["N", 0.0, 0.5, 0.5269], ["N", 0.1667, 0.8333, 0.5269], ["N", 0.0, 0.0, 0.5269], ["N", 0.1667, 0.3333, 0.5269], ["N", 0.3333, 0.6667, 0.5269], ["N", 0.3333, 0.1667, 0.5269], ["N", 0.5, 0.5, 0.5269], ["N", 0.6667, 0.8333, 0.5269], ["N", 0.5, 0.0, 0.5269], ["N", 0.6667, 0.3333, 0.5269], ["N", 0.8333, 0.6667, 0.5269], ["N", 0.8333, 0.1667, 0.5269], ["Ga", 0.0, 0.5, 0.4853], ["Ga", 0.1667, 0.8333, 0.4853], ["Ga", 0.0, 0.0, 0.4853], ["Ga", 0.1667, 0.3333, 0.4853], ["Ga", 0.3333, 0.6667, 0.4853], ["Ga", 0.3333, 0.1667, 0.4853], ["Ga", 0.5, 0.5, 0.4853], ["Ga", 0.6667, 0.8333, 0.4853], ["Ga", 0.5, 0.0, 0.4853], ["Ga", 0.6667, 0.3333, 0.4853], ["Ga", 0.8333, 0.6667, 0.4853], ["Ga", 0.8333, 0.1667, 0.4853], ["N", 0.1667, 0.6667, 0.4717], ["N", 0.3333, 1.0, 0.4717], ["N", 0.1667, 0.1667, 0.4717], ["N", 0.3333, 0.5, 0.4717], ["N", 0.5, 0.8333, 0.4717], ["N", 0.5, 0.3333, 0.4717], ["N", 0.6667, 0.6667, 0.4717], ["N", 0.8333, 1.0, 0.4717], ["N", 0.6667, 0.1667, 0.4717], ["N", 0.8333, 0.5, 0.4717], ["N", 0.0, 0.8333, 0.4717], ["N", 1.0, 0.3333, 0.4717], ["Ga", 0.1667, 0.6667, 0.4302], ["Ga", 0.3333, 1.0, 0.4302], ["Ga", 0.1667, 0.1667, 0.4302], ["Ga", 0.3333, 0.5, 0.4302], ["Ga", 0.5, 0.8333, 0.4302], ["Ga", 0.5, 0.3333, 0.4302], ["Ga", 0.6667, 0.6667, 0.4302], ["Ga", 0.8333, 1.0, 0.4302], ["Ga", 0.6667, 0.1667, 0.4302], ["Ga", 0.8333, 0.5, 0.4302], ["Ga", 0.0, 0.8333, 0.4302], ["Ga", 1.0, 0.3333, 0.4302], ["N", 0.0, 0.5, 0.4166], ["N", 0.1667, 0.8333, 0.4166], ["N", 0.0, 0.0, 0.4166], ["N", 0.1667, 0.3333, 0.4166], ["N", 0.3333, 0.6667, 0.4166], ["N", 0.3333, 0.1667, 0.4166], ["N", 0.5, 0.5, 0.4166], ["N", 0.6667, 0.8333, 0.4166], ["N", 0.5, 0.0, 0.4166], ["N", 0.6667, 0.3333, 0.4166], ["N", 0.8333, 0.6667, 0.4166], ["N", 0.8333, 0.1667, 0.4166], ["Ga", 0.0, 0.5, 0.3751], ["Ga", 0.1667, 0.8333, 0.3751], ["Ga", 0.0, 0.0, 0.3751], ["Ga", 0.1667, 0.3333, 0.3751], ["Ga", 0.3333, 0.6667, 0.3751], ["Ga", 0.3333, 0.1667, 0.3751], ["Ga", 0.5, 0.5, 0.3751], ["Ga", 0.6667, 0.8333, 0.3751], ["Ga", 0.5, 0.0, 0.3751], ["Ga", 0.6667, 0.3333, 0.3751], ["Ga", 0.8333, 0.6667, 0.3751], ["Ga", 0.8333, 0.1667, 0.3751], ["N", 0.1667, 0.6667, 0.3615], ["N", 0.3333, 1.0, 0.3615], ["N", 0.1667, 0.1667, 0.3615], ["N", 0.3333, 0.5, 0.3615], ["N", 0.5, 0.8333, 0.3615], ["N", 0.5, 0.3333, 0.3615], ["N", 0.6667, 0.6667, 0.3615], ["N", 0.8333, 1.0, 0.3615], ["N", 0.6667, 0.1667, 0.3615], ["N", 0.8333, 0.5, 0.3615], ["N", 0.0, 0.8333, 0.3615], ["N", 1.0, 0.3333, 0.3615], ["H", 0.3333, 1.0, 0.3398], ["H", 0.1667, 0.1667, 0.3398], ["H", 0.3333, 0.5, 0.3398], ["H", 0.5, 0.8333, 0.3398], ["H", 0.6667, 0.6667, 0.3398], ["H", 0.6667, 0.1667, 0.3398], ["H", 0.8333, 0.5, 0.3398], ["H", 0.0, 0.8333, 0.3398], ["H", 1.0, 0.3333, 0.3398], ["Ga", 0.996, 0.5056, 0.0004], ["Ga", 0.1631, 0.8326, 0.007], ["Ga", 0.9996, 0.0058, 0.9986], ["Ga", 0.1633, 0.343, 0.9993], ["Ga", 0.3391, 0.671, 0.9967], ["Ga", 0.3362, 0.1693, 0.9979], ["Ga", 0.4876, 0.4899, 0.0004], ["Ga", 0.6622, 0.8346, 0.0007], ["Ga", 0.4992, 0.0039, 0.9988], ["Ga", 0.6692, 0.3387, 0.0013], ["Ga", 0.8222, 0.6697, 0.9963], ["Ga", 0.8327, 0.1686, 0.0081], ["N", 0.1695, 0.6682, 0.0133], ["N", 0.3314, 0.0016, 0.013], ["N", 0.1682, 0.172, 0.0112], ["N", 0.3279, 0.504, 0.0141], ["N", 0.4991, 0.8389, 0.0137], ["N", 0.4987, 0.3281, 0.0149], ["N", 0.6566, 0.6648, 0.0133], ["N", 0.8324, 0.0003, 0.0142], ["N", 0.665, 0.1685, 0.0138], ["N", 0.8313, 0.509, 0.0136], ["N", 0.9956, 0.8357, 0.0124], ["N", 0.9957, 0.3386, 0.0148], ["Ga", 0.1682, 0.6653, 0.0554], ["Ga", 0.335, 0.0023, 0.0555], ["Ga", 0.1678, 0.1679, 0.054], ["Ga", 0.3333, 0.5012, 0.0549], ["Ga", 0.4993, 0.8332, 0.0548], ["Ga", 0.4995, 0.3329, 0.0555], ["Ga", 0.6652, 0.6656, 0.0546], ["Ga", 0.833, 0.998, 0.0562], ["Ga", 0.6645, 0.1669, 0.056], ["Ga", 0.833, 0.5018, 0.0549], ["Ga", 0.997, 0.8328, 0.0552], ["Ga", 0.0018, 0.3358, 0.0563], ["N", 0.0, 0.5, 0.0687], ["N", 0.1667, 0.8333, 0.0687], ["N", 0.0, 0.0, 0.0687], ["N", 0.1667, 0.3333, 0.0687], ["N", 0.3333, 0.6667, 0.0687], ["N", 0.3333, 0.1667, 0.0687], ["N", 0.5, 0.5, 0.0687], ["N", 0.6667, 0.8333, 0.0687], ["N", 0.5, 0.0, 0.0687], ["N", 0.6667, 0.3333, 0.0687], ["N", 0.8333, 0.6667, 0.0687], ["N", 0.8333, 0.1667, 0.0687], ["Ga", 0.0, 0.5, 0.1103], ["Ga", 0.1667, 0.8333, 0.1103], ["Ga", 0.0, 0.0, 0.1103], ["Ga", 0.1667, 0.3333, 0.1103], ["Ga", 0.3333, 0.6667, 0.1103], ["Ga", 0.3333, 0.1667, 0.1103], ["Ga", 0.5, 0.5, 0.1103], ["Ga", 0.6667, 0.8333, 0.1103], ["Ga", 0.5, 0.0, 0.1103], ["Ga", 0.6667, 0.3333, 0.1103], ["Ga", 0.8333, 0.6667, 0.1103], ["Ga", 0.8333, 0.1667, 0.1103], ["N", 0.1667, 0.6667, 0.1239], ["N", 0.3333, 1.0, 0.1239], ["N", 0.1667, 0.1667, 0.1239], ["N", 0.3333, 0.5, 0.1239], ["N", 0.5, 0.8333, 0.1239], ["N", 0.5, 0.3333, 0.1239], ["N", 0.6667, 0.6667, 0.1239], ["N", 0.8333, 1.0, 0.1239], ["N", 0.6667, 0.1667, 0.1239], ["N", 0.8333, 0.5, 0.1239], ["N", 0.0, 0.8333, 0.1239], ["N", 1.0, 0.3333, 0.1239], ["Ga", 0.1667, 0.6667, 0.1654], ["Ga", 0.3333, 1.0, 0.1654], ["Ga", 0.1667, 0.1667, 0.1654], ["Ga", 0.3333, 0.5, 0.1654], ["Ga", 0.5, 0.8333, 0.1654], ["Ga", 0.5, 0.3333, 0.1654], ["Ga", 0.6667, 0.6667, 0.1654], ["Ga", 0.8333, 1.0, 0.1654], ["Ga", 0.6667, 0.1667, 0.1654], ["Ga", 0.8333, 0.5, 0.1654], ["Ga", 0.0, 0.8333, 0.1654], ["Ga", 1.0, 0.3333, 0.1654], ["N", 0.0, 0.5, 0.179], ["N", 0.1667, 0.8333, 0.179], ["N", 0.0, 0.0, 0.179], ["N", 0.1667, 0.3333, 0.179], ["N", 0.3333, 0.6667, 0.179], ["N", 0.3333, 0.1667, 0.179], ["N", 0.5, 0.5, 0.179], ["N", 0.6667, 0.8333, 0.179], ["N", 0.5, 0.0, 0.179], ["N", 0.6667, 0.3333, 0.179], ["N", 0.8333, 0.6667, 0.179], ["N", 0.8333, 0.1667, 0.179], ["Ga", 0.0, 0.5, 0.2205], ["Ga", 0.1667, 0.8333, 0.2205], ["Ga", 0.0, 0.0, 0.2205], ["Ga", 0.1667, 0.3333, 0.2205], ["Ga", 0.3333, 0.6667, 0.2205], ["Ga", 0.3333, 0.1667, 0.2205], ["Ga", 0.5, 0.5, 0.2205], ["Ga", 0.6667, 0.8333, 0.2205], ["Ga", 0.5, 0.0, 0.2205], ["Ga", 0.6667, 0.3333, 0.2205], ["Ga", 0.8333, 0.6667, 0.2205], ["Ga", 0.8333, 0.1667, 0.2205], ["N", 0.1667, 0.6667, 0.2341], ["N", 0.3333, 1.0, 0.2341], ["N", 0.1667, 0.1667, 0.2341], ["N", 0.3333, 0.5, 0.2341], ["N", 0.5, 0.8333, 0.2341], ["N", 0.5, 0.3333, 0.2341], ["N", 0.6667, 0.6667, 0.2341], ["N", 0.8333, 1.0, 0.2341], ["N", 0.6667, 0.1667, 0.2341], ["N", 0.8333, 0.5, 0.2341], ["N", 0.0, 0.8333, 0.2341], ["N", 1.0, 0.3333, 0.2341], ["H", 0.3333, 1.0, 0.2558], ["H", 0.1667, 0.1667, 0.2558], ["H", 0.3333, 0.5, 0.2558], ["H", 0.5, 0.8333, 0.2558], ["H", 0.6667, 0.6667, 0.2558], ["H", 0.6667, 0.1667, 0.2558], ["H", 0.8333, 0.5, 0.2558], ["H", 0.0, 0.8333, 0.2558], ["H", 1.0, 0.3333, 0.2558], ["Al", 0.897, 0.7902, 0.7517], ["O", 0.0559, 0.9399, 0.7409], ["Nd", 0.835, 0.5309, 0.9321], ["N", 0.7631, 0.8303, 0.767], ["O", 0.3965, 0.1479, 0.7166], ["O", 0.9766, 0.9893, 0.6311], ["Nd", 0.0464, 0.3597, 0.7395], ["Al", 0.5146, 0.0765, 0.8545], ["O", 0.2833, 0.5652, 0.7333], ["O", 0.6308, 0.1854, 0.8827], ["O", 0.8955, 0.368, 0.9016], ["N", 0.295, 0.2472, 0.8081], ["O", 0.7763, 0.0678, 0.7978], ["N", 0.4407, 0.4257, 0.9632], ["O", 0.7771, 0.5092, 0.8785], ["Al", 0.0685, 0.2089, 0.8626], ["O", 0.4403, 0.8881, 0.8448], ["O", 0.1476, 0.627, 0.8163], ["Nd", 0.3931, 0.9914, 0.673], ["O", 0.0141, 0.0482, 0.7967], ["O", 0.5207, 0.9406, 0.7413], ["Al", 0.8649, 0.0161, 0.7745], ["O", 0.2831, 0.2847, 0.6849], ["O", 0.5383, 0.0366, 0.633], ["O", 0.0136, 0.1707, 0.8985], ["O", 0.3585, 0.0834, 0.8594], ["O", 0.4877, 0.8305, 0.6835], ["Al", 0.6567, 0.4688, 0.6485], ["Nd", 0.3951, 0.4874, 0.7718], ["Al", 0.8109, 0.162, 0.8302], ["O", 0.6412, 0.1581, 0.8273], ["Al", 0.354, 0.2312, 0.8435], ["Nd", 0.0549, 0.0697, 0.7066], ["O", 0.7309, 0.5236, 0.6828], ["Nd", 0.529, 0.6056, 0.9336], ["Al", 0.8464, 0.0195, 0.6468], ["O", 0.9001, 0.1022, 0.7408], ["N", 0.2737, 0.1038, 0.639], ["Al", 0.9833, 0.9892, 0.8939], ["O", 0.1497, 0.3876, 0.7862], ["O", 0.667, 0.3396, 0.962], ["O", 0.8416, 0.9937, 0.6834], ["Al", 0.0225, 0.422, 0.8088], ["Nd", 0.2511, 0.753, 0.7382], ["O", 0.5298, 0.5676, 0.8782], ["N", 0.8546, 0.1864, 0.6374], ["O", 0.2593, 0.2995, 0.865], ["O", 0.61, 0.551, 0.7922], ["O", 0.3977, 0.6687, 0.6355], ["O", 0.682, 0.3341, 0.6345], ["O", 0.5419, 0.8922, 0.9098], ["Al", 0.1264, 0.2376, 0.8058], ["O", 0.5559, 0.3887, 0.9144], ["O", 0.1393, 0.811, 0.6341], ["N", 0.1809, 0.3342, 0.6355], ["O", 0.2289, 0.2495, 0.7412], ["Nd", 0.2727, 0.0887, 0.7713], ["N", 0.1294, 0.726, 0.9037], ["Al", 0.799, 0.7209, 0.6758], ["Nd", 0.0216, 0.6167, 0.6746], ["Nd", 0.2985, 0.9535, 0.9089], ["Nd", 0.1957, 0.2296, 0.9362], ["O", 0.0152, 0.5536, 0.725], ["O", 0.8758, 0.4002, 0.8397], ["Nd", 0.34, 0.5307, 0.686], ["N", 0.8073, 0.8777, 0.9065], ["O", 0.535, 0.3523, 0.848], ["Al", 0.9052, 0.5274, 0.7549], ["Nd", 0.6644, 0.8697, 0.7184], ["Nd", 0.0266, 0.6479, 0.8619], ["O", 0.7778, 0.8094, 0.8285], ["O", 0.5091, 0.0069, 0.9599], ["N", 0.4896, 0.4789, 0.7219], ["N", 0.4795, 0.7148, 0.8045], ["O", 0.0168, 0.4869, 0.6347], ["N", 0.7977, 0.6913, 0.9572], ["N", 0.0132, 0.2668, 0.8316], ["O", 0.6722, 0.8645, 0.9601], ["N", 0.9066, 0.3946, 0.7778], ["O", 0.2671, 0.869, 0.7838], ["Al", 0.595, 0.4498, 0.8788], ["O", 0.9949, 0.5321, 0.9625], ["Al", 0.5076, 0.3159, 0.9491], ["Nd", 0.7741, 0.1157, 0.9111], ["O", 0.3007, 0.5943, 0.859], ["Al", 0.7835, 0.3485, 0.8729], ["Al", 0.9609, 0.9182, 0.8259], ["O", 0.1371, 0.0137, 0.9095], ["Al", 0.0958, 0.9381, 0.6444], ["N", 0.3714, 0.6895, 0.957], ["Al", 0.66, 0.7279, 0.7987], ["Al", 0.1003, 0.7524, 0.7979], ["Al", 0.299, 0.2769, 0.6479], ["Al", 0.8304, 0.8627, 0.945], ["O", 0.077, 0.4032, 0.6848], ["O", 0.9859, 0.8426, 0.6743], ["O", 0.7308, 0.4497, 0.7415], ["O", 0.8001, 0.7195, 0.7175], ["Al", 0.342, 0.48, 0.8754], ["O", 0.217, 0.7904, 0.6936], ["O", 0.1194, 0.3478, 0.962], ["Nd", 0.622, 0.1977, 0.7326], ["N", 0.9648, 0.6937, 0.7715], ["Nd", 0.6673, 0.3753, 0.802], ["Nd", 0.6319, 0.8224, 0.8665], ["Nd", 0.1603, 0.547, 0.9301], ["Al", 0.5505, 0.7843, 0.6538], ["Al", 0.6711, 0.5344, 0.7187], ["O", 0.6903, 0.8857, 0.6312], ["O", 0.7923, 0.6379, 0.6363], ["Al", 0.3449, 0.7031, 0.8293], ["O", 0.2986, 0.4587, 0.9115], ["N", 0.5163, 0.1773, 0.7758], ["Al", 0.69, 0.1844, 0.6482], ["O", 0.4832, 0.4269, 0.6379], ["O", 0.7713, 0.0627, 0.8623], ["O", 0.6357, 0.1604, 0.6833], ["O", 0.3541, 0.1509, 0.9571], ["O", 0.631, 0.7063, 0.6743], ["Al", 0.3709, 0.294, 0.7169], ["Nd", 0.5287, 0.9707, 0.7917], ["Al", 0.0325, 0.3441, 0.649], ["O", 0.021, 0.0262, 0.8565], ["O", 0.049, 0.8207, 0.8269], ["O", 0.9768, 0.0133, 0.96], ["Al", 0.5124, 0.8627, 0.9467]]}, "structure_after_r2scan": {"lattice_angstrom": [[9.567, 5.524, 0.0], [-9.567, 5.524, 0.0], [0.0, 0.0, 47.108]], "sites_fractional": [["Ga", 0.0049, 0.4995, 0.5969], ["Ga", 0.168, 0.8241, 0.5957], ["Ga", 0.0001, 0.0015, 0.5919], ["Ga", 0.1704, 0.3317, 0.5965], ["Ga", 0.344, 0.6629, 0.5984], ["Ga", 0.3239, 0.1472, 0.599], ["Ga", 0.4947, 0.4886, 0.5977], ["Ga", 0.6695, 0.8368, 0.5938], ["Ga", 0.5061, 0.0013, 0.5951], ["Ga", 0.6693, 0.3312, 0.5941], ["Ga", 0.8317, 0.6662, 0.5972], ["Ga", 0.8419, 0.1731, 0.5961], ["N", 0.1747, 0.6621, 0.5833], ["N", 0.3342, 0.9925, 0.5823], ["N", 0.1704, 0.1646, 0.5813], ["N", 0.3382, 0.4977, 0.5823], ["N", 0.5013, 0.8329, 0.5819], ["N", 0.4957, 0.3227, 0.5835], ["N", 0.6623, 0.662, 0.5836], ["N", 0.8347, 0.0034, 0.5806], ["N", 0.6733, 0.1682, 0.5814], ["N", 0.8373, 0.5022, 0.5829], ["N", 0.9995, 0.8294, 0.5824], ["N", 0.0054, 0.3355, 0.5816], ["Ga", 0.1684, 0.6657, 0.5414], ["Ga", 0.3334, 0.9998, 0.5409], ["Ga", 0.1684, 0.1677, 0.5405], ["Ga", 0.3341, 0.5, 0.5411], ["Ga", 0.499, 0.8328, 0.5407], ["Ga", 0.4983, 0.3314, 0.5414], ["Ga", 0.6654, 0.6651, 0.5412], ["Ga", 0.8333, 0.0013, 0.5397], ["Ga", 0.6679, 0.1668, 0.5403], ["Ga", 0.8347, 0.5008, 0.541], ["Ga", 0.9997, 0.832, 0.5406], ["Ga", 0.001, 0.3337, 0.5407], ["N", 0.0, 0.5, 0.5269], ["N", 0.1667, 0.8333, 0.5269], ["N", 0.0, 0.0, 0.5269], ["N", 0.1667, 0.3333, 0.5269], ["N", 0.3333, 0.6667, 0.5269], ["N", 0.3333, 0.1667, 0.5269], ["N", 0.5, 0.5, 0.5269], ["N", 0.6667, 0.8333, 0.5269], ["N", 0.5, 0.0, 0.5269], ["N", 0.6667, 0.3333, 0.5269], ["N", 0.8333, 0.6667, 0.5269], ["N", 0.8333, 0.1667, 0.5269], ["Ga", 0.0, 0.5, 0.4853], ["Ga", 0.1667, 0.8333, 0.4853], ["Ga", 0.0, 0.0, 0.4853], ["Ga", 0.1667, 0.3333, 0.4853], ["Ga", 0.3333, 0.6667, 0.4853], ["Ga", 0.3333, 0.1667, 0.4853], ["Ga", 0.5, 0.5, 0.4853], ["Ga", 0.6667, 0.8333, 0.4853], ["Ga", 0.5, 0.0, 0.4853], ["Ga", 0.6667, 0.3333, 0.4853], ["Ga", 0.8333, 0.6667, 0.4853], ["Ga", 0.8333, 0.1667, 0.4853], ["N", 0.1667, 0.6667, 0.4717], ["N", 0.3333, 1.0, 0.4717], ["N", 0.1667, 0.1667, 0.4717], ["N", 0.3333, 0.5, 0.4717], ["N", 0.5, 0.8333, 0.4717], ["N", 0.5, 0.3333, 0.4717], ["N", 0.6667, 0.6667, 0.4717], ["N", 0.8333, 1.0, 0.4717], ["N", 0.6667, 0.1667, 0.4717], ["N", 0.8333, 0.5, 0.4717], ["N", 0.0, 0.8333, 0.4717], ["N", 1.0, 0.3333, 0.4717], ["Ga", 0.1667, 0.6667, 0.4302], ["Ga", 0.3333, 1.0, 0.4302], ["Ga", 0.1667, 0.1667, 0.4302], ["Ga", 0.3333, 0.5, 0.4302], ["Ga", 0.5, 0.8333, 0.4302], ["Ga", 0.5, 0.3333, 0.4302], ["Ga", 0.6667, 0.6667, 0.4302], ["Ga", 0.8333, 1.0, 0.4302], ["Ga", 0.6667, 0.1667, 0.4302], ["Ga", 0.8333, 0.5, 0.4302], ["Ga", 0.0, 0.8333, 0.4302], ["Ga", 1.0, 0.3333, 0.4302], ["N", 0.0, 0.5, 0.4166], ["N", 0.1667, 0.8333, 0.4166], ["N", 0.0, 0.0, 0.4166], ["N", 0.1667, 0.3333, 0.4166], ["N", 0.3333, 0.6667, 0.4166], ["N", 0.3333, 0.1667, 0.4166], ["N", 0.5, 0.5, 0.4166], ["N", 0.6667, 0.8333, 0.4166], ["N", 0.5, 0.0, 0.4166], ["N", 0.6667, 0.3333, 0.4166], ["N", 0.8333, 0.6667, 0.4166], ["N", 0.8333, 0.1667, 0.4166], ["Ga", 0.0, 0.5, 0.3751], ["Ga", 0.1667, 0.8333, 0.3751], ["Ga", 0.0, 0.0, 0.3751], ["Ga", 0.1667, 0.3333, 0.3751], ["Ga", 0.3333, 0.6667, 0.3751], ["Ga", 0.3333, 0.1667, 0.3751], ["Ga", 0.5, 0.5, 0.3751], ["Ga", 0.6667, 0.8333, 0.3751], ["Ga", 0.5, 0.0, 0.3751], ["Ga", 0.6667, 0.3333, 0.3751], ["Ga", 0.8333, 0.6667, 0.3751], ["Ga", 0.8333, 0.1667, 0.3751], ["N", 0.1667, 0.6667, 0.3615], ["N", 0.3333, 1.0, 0.3615], ["N", 0.1667, 0.1667, 0.3615], ["N", 0.3333, 0.5, 0.3615], ["N", 0.5, 0.8333, 0.3615], ["N", 0.5, 0.3333, 0.3615], ["N", 0.6667, 0.6667, 0.3615], ["N", 0.8333, 1.0, 0.3615], ["N", 0.6667, 0.1667, 0.3615], ["N", 0.8333, 0.5, 0.3615], ["N", 0.0, 0.8333, 0.3615], ["N", 1.0, 0.3333, 0.3615], ["H", 0.3333, 1.0, 0.3398], ["H", 0.1667, 0.1667, 0.3398], ["H", 0.3333, 0.5, 0.3398], ["H", 0.5, 0.8333, 0.3398], ["H", 0.6667, 0.6667, 0.3398], ["H", 0.6667, 0.1667, 0.3398], ["H", 0.8333, 0.5, 0.3398], ["H", 0.0, 0.8333, 0.3398], ["H", 1.0, 0.3333, 0.3398], ["Ga", 0.9967, 0.5055, 0.9994], ["Ga", 0.1633, 0.8325, 0.0062], ["Ga", 0.9998, 0.0056, 0.9978], ["Ga", 0.1632, 0.342, 0.9982], ["Ga", 0.3393, 0.671, 0.9955], ["Ga", 0.335, 0.1686, 0.9975], ["Ga", 0.4874, 0.49, 0.9996], ["Ga", 0.6621, 0.8336, 0.9998], ["Ga", 0.5005, 0.0033, 0.9986], ["Ga", 0.6691, 0.3387, 0.0012], ["Ga", 0.8221, 0.6693, 0.9953], ["Ga", 0.8335, 0.169, 0.0071], ["N", 0.1697, 0.6683, 0.0129], ["N", 0.3322, 0.0015, 0.0127], ["N", 0.1678, 0.1715, 0.0112], ["N", 0.3275, 0.5036, 0.0136], ["N", 0.4996, 0.8378, 0.0134], ["N", 0.4982, 0.328, 0.0147], ["N", 0.6573, 0.6649, 0.013], ["N", 0.8321, 0.0001, 0.0137], ["N", 0.6658, 0.1689, 0.0139], ["N", 0.8324, 0.5089, 0.0133], ["N", 0.9959, 0.8356, 0.0121], ["N", 0.9965, 0.3389, 0.0144], ["Ga", 0.1683, 0.6653, 0.0549], ["Ga", 0.3349, 0.0022, 0.0551], ["Ga", 0.1676, 0.168, 0.0536], ["Ga", 0.3329, 0.5012, 0.0543], ["Ga", 0.4993, 0.8328, 0.0544], ["Ga", 0.4994, 0.3329, 0.0552], ["Ga", 0.6651, 0.6656, 0.0542], ["Ga", 0.8328, 0.9979, 0.0556], ["Ga", 0.6648, 0.1669, 0.0557], ["Ga", 0.8333, 0.5021, 0.0544], ["Ga", 0.9969, 0.8328, 0.0547], ["Ga", 0.0018, 0.3359, 0.0558], ["N", 0.0, 0.5, 0.0687], ["N", 0.1667, 0.8333, 0.0687], ["N", 0.0, 0.0, 0.0687], ["N", 0.1667, 0.3333, 0.0687], ["N", 0.3333, 0.6667, 0.0687], ["N", 0.3333, 0.1667, 0.0687], ["N", 0.5, 0.5, 0.0687], ["N", 0.6667, 0.8333, 0.0687], ["N", 0.5, 0.0, 0.0687], ["N", 0.6667, 0.3333, 0.0687], ["N", 0.8333, 0.6667, 0.0687], ["N", 0.8333, 0.1667, 0.0687], ["Ga", 0.0, 0.5, 0.1103], ["Ga", 0.1667, 0.8333, 0.1103], ["Ga", 0.0, 0.0, 0.1103], ["Ga", 0.1667, 0.3333, 0.1103], ["Ga", 0.3333, 0.6667, 0.1103], ["Ga", 0.3333, 0.1667, 0.1103], ["Ga", 0.5, 0.5, 0.1103], ["Ga", 0.6667, 0.8333, 0.1103], ["Ga", 0.5, 0.0, 0.1103], ["Ga", 0.6667, 0.3333, 0.1103], ["Ga", 0.8333, 0.6667, 0.1103], ["Ga", 0.8333, 0.1667, 0.1103], ["N", 0.1667, 0.6667, 0.1239], ["N", 0.3333, 1.0, 0.1239], ["N", 0.1667, 0.1667, 0.1239], ["N", 0.3333, 0.5, 0.1239], ["N", 0.5, 0.8333, 0.1239], ["N", 0.5, 0.3333, 0.1239], ["N", 0.6667, 0.6667, 0.1239], ["N", 0.8333, 1.0, 0.1239], ["N", 0.6667, 0.1667, 0.1239], ["N", 0.8333, 0.5, 0.1239], ["N", 0.0, 0.8333, 0.1239], ["N", 1.0, 0.3333, 0.1239], ["Ga", 0.1667, 0.6667, 0.1654], ["Ga", 0.3333, 1.0, 0.1654], ["Ga", 0.1667, 0.1667, 0.1654], ["Ga", 0.3333, 0.5, 0.1654], ["Ga", 0.5, 0.8333, 0.1654], ["Ga", 0.5, 0.3333, 0.1654], ["Ga", 0.6667, 0.6667, 0.1654], ["Ga", 0.8333, 1.0, 0.1654], ["Ga", 0.6667, 0.1667, 0.1654], ["Ga", 0.8333, 0.5, 0.1654], ["Ga", 0.0, 0.8333, 0.1654], ["Ga", 1.0, 0.3333, 0.1654], ["N", 0.0, 0.5, 0.179], ["N", 0.1667, 0.8333, 0.179], ["N", 0.0, 0.0, 0.179], ["N", 0.1667, 0.3333, 0.179], ["N", 0.3333, 0.6667, 0.179], ["N", 0.3333, 0.1667, 0.179], ["N", 0.5, 0.5, 0.179], ["N", 0.6667, 0.8333, 0.179], ["N", 0.5, 0.0, 0.179], ["N", 0.6667, 0.3333, 0.179], ["N", 0.8333, 0.6667, 0.179], ["N", 0.8333, 0.1667, 0.179], ["Ga", 0.0, 0.5, 0.2205], ["Ga", 0.1667, 0.8333, 0.2205], ["Ga", 0.0, 0.0, 0.2205], ["Ga", 0.1667, 0.3333, 0.2205], ["Ga", 0.3333, 0.6667, 0.2205], ["Ga", 0.3333, 0.1667, 0.2205], ["Ga", 0.5, 0.5, 0.2205], ["Ga", 0.6667, 0.8333, 0.2205], ["Ga", 0.5, 0.0, 0.2205], ["Ga", 0.6667, 0.3333, 0.2205], ["Ga", 0.8333, 0.6667, 0.2205], ["Ga", 0.8333, 0.1667, 0.2205], ["N", 0.1667, 0.6667, 0.2341], ["N", 0.3333, 1.0, 0.2341], ["N", 0.1667, 0.1667, 0.2341], ["N", 0.3333, 0.5, 0.2341], ["N", 0.5, 0.8333, 0.2341], ["N", 0.5, 0.3333, 0.2341], ["N", 0.6667, 0.6667, 0.2341], ["N", 0.8333, 1.0, 0.2341], ["N", 0.6667, 0.1667, 0.2341], ["N", 0.8333, 0.5, 0.2341], ["N", 0.0, 0.8333, 0.2341], ["N", 1.0, 0.3333, 0.2341], ["H", 0.3333, 1.0, 0.2558], ["H", 0.1667, 0.1667, 0.2558], ["H", 0.3333, 0.5, 0.2558], ["H", 0.5, 0.8333, 0.2558], ["H", 0.6667, 0.6667, 0.2558], ["H", 0.6667, 0.1667, 0.2558], ["H", 0.8333, 0.5, 0.2558], ["H", 0.0, 0.8333, 0.2558], ["H", 1.0, 0.3333, 0.2558], ["Al", 0.8976, 0.7903, 0.752], ["O", 0.0582, 0.9393, 0.7421], ["Nd", 0.83, 0.5207, 0.9322], ["N", 0.7644, 0.8349, 0.7652], ["O", 0.3943, 0.1429, 0.7141], ["O", 0.9773, 0.9886, 0.6315], ["Nd", 0.0559, 0.3721, 0.7408], ["Al", 0.5311, 0.087, 0.8535], ["O", 0.2943, 0.5669, 0.7334], ["O", 0.6482, 0.1962, 0.8814], ["O", 0.9046, 0.3697, 0.9027], ["N", 0.2939, 0.2473, 0.8081], ["O", 0.7727, 0.0634, 0.7961], ["N", 0.4411, 0.4259, 0.9626], ["O", 0.7845, 0.5137, 0.8805], ["Al", 0.076, 0.2118, 0.8618], ["O", 0.4564, 0.8993, 0.8424], ["O", 0.1539, 0.637, 0.8178], ["Nd", 0.396, 0.9971, 0.6729], ["O", 0.0135, 0.0525, 0.796], ["O", 0.5348, 0.952, 0.7411], ["Al", 0.8676, 0.02, 0.7729], ["O", 0.2742, 0.281, 0.6859], ["O", 0.5387, 0.0355, 0.6333], ["O", 0.018, 0.1733, 0.8976], ["O", 0.3726, 0.0906, 0.8593], ["O", 0.4842, 0.8221, 0.6855], ["Al", 0.6598, 0.4697, 0.649], ["Nd", 0.3968, 0.4826, 0.7714], ["Al", 0.8124, 0.1512, 0.8287], ["O", 0.6571, 0.1711, 0.8263], ["Al", 0.3624, 0.2361, 0.8426], ["Nd", 0.0569, 0.0715, 0.7086], ["O", 0.7396, 0.5259, 0.6829], ["Nd", 0.5258, 0.6053, 0.9331], ["Al", 0.849, 0.0208, 0.6476], ["O", 0.9118, 0.1148, 0.7402], ["N", 0.2752, 0.1038, 0.6398], ["Al", 0.9854, 0.991, 0.893], ["O", 0.1552, 0.394, 0.7864], ["O", 0.6664, 0.3398, 0.9621], ["O", 0.8465, 0.9936, 0.684], ["Al", 0.0229, 0.429, 0.8104], ["Nd", 0.2812, 0.7644, 0.7366], ["O", 0.5407, 0.5702, 0.8804], ["N", 0.8571, 0.1883, 0.638], ["O", 0.2675, 0.3042, 0.8647], ["O", 0.6105, 0.5528, 0.7915], ["O", 0.4018, 0.6683, 0.6359], ["O", 0.682, 0.3333, 0.6346], ["O", 0.5457, 0.896, 0.9087], ["Al", 0.1272, 0.2412, 0.8051], ["O", 0.5554, 0.3832, 0.9141], ["O", 0.14, 0.8115, 0.6345], ["N", 0.1805, 0.3339, 0.6359], ["O", 0.2343, 0.2481, 0.7421], ["Nd", 0.2717, 0.0892, 0.7719], ["N", 0.1367, 0.7237, 0.9008], ["Al", 0.802, 0.7218, 0.6764], ["Nd", 0.0314, 0.6232, 0.6769], ["Nd", 0.2968, 0.9516, 0.9055], ["Nd", 0.2002, 0.2341, 0.9341], ["O", 0.0308, 0.5671, 0.7268], ["O", 0.8961, 0.4289, 0.8405], ["Nd", 0.3479, 0.5314, 0.6875], ["N", 0.8087, 0.8792, 0.9055], ["O", 0.5438, 0.3598, 0.8471], ["Al", 0.9119, 0.5323, 0.7554], ["Nd", 0.6734, 0.8739, 0.7181], ["Nd", 0.0183, 0.6622, 0.8596], ["O", 0.7761, 0.8111, 0.8274], ["O", 0.5179, 0.0097, 0.9601], ["N", 0.4935, 0.4729, 0.7215], ["N", 0.4795, 0.7205, 0.8003], ["O", 0.017, 0.4907, 0.6359], ["N", 0.7978, 0.6874, 0.9562], ["N", 0.0123, 0.2686, 0.8316], ["O", 0.6687, 0.8551, 0.9593], ["N", 0.9115, 0.3991, 0.7785], ["O", 0.2665, 0.8665, 0.7807], ["Al", 0.6015, 0.449, 0.879], ["O", 0.9976, 0.5313, 0.9614], ["Al", 0.5072, 0.3149, 0.9488], ["Nd", 0.7778, 0.1111, 0.9073], ["O", 0.3431, 0.6154, 0.8573], ["Al", 0.8023, 0.3597, 0.873], ["Al", 0.9604, 0.9224, 0.8247], ["O", 0.1401, 0.0183, 0.9088], ["Al", 0.0961, 0.9373, 0.6453], ["N", 0.3698, 0.691, 0.9557], ["Al", 0.6588, 0.7315, 0.7966], ["Al", 0.1023, 0.755, 0.7968], ["Al", 0.2978, 0.2766, 0.6489], ["Al", 0.8315, 0.8599, 0.9437], ["O", 0.0854, 0.416, 0.6856], ["O", 0.9883, 0.842, 0.6751], ["O", 0.7384, 0.4464, 0.7406], ["O", 0.802, 0.7187, 0.7178], ["Al", 0.354, 0.485, 0.8749], ["O", 0.2251, 0.802, 0.6939], ["O", 0.1164, 0.3406, 0.9611], ["Nd", 0.6139, 0.1976, 0.732], ["N", 0.9506, 0.6886, 0.7741], ["Nd", 0.6744, 0.3805, 0.8003], ["Nd", 0.6243, 0.8144, 0.8651], ["Nd", 0.1584, 0.548, 0.9281], ["Al", 0.5508, 0.7834, 0.655], ["Al", 0.6766, 0.533, 0.7187], ["O", 0.6909, 0.8866, 0.6323], ["O", 0.7901, 0.6393, 0.6363], ["Al", 0.3522, 0.7103, 0.8269], ["O", 0.2984, 0.4614, 0.9103], ["N", 0.5144, 0.1811, 0.7758], ["Al", 0.6905, 0.1837, 0.6486], ["O", 0.4838, 0.4261, 0.6389], ["O", 0.7679, 0.0532, 0.8605], ["O", 0.6349, 0.1586, 0.6835], ["O", 0.3512, 0.1528, 0.9571], ["O", 0.633, 0.7071, 0.6755], ["Al", 0.3701, 0.2899, 0.7167], ["Nd", 0.5313, 0.9801, 0.791], ["Al", 0.0366, 0.3505, 0.6502], ["O", 0.0227, 0.0284, 0.8557], ["O", 0.0594, 0.8353, 0.8254], ["O", 0.9771, 0.0106, 0.9593], ["Al", 0.5141, 0.8648, 0.9454]]}, "definitions": "The barrier for holes is the channel's valence edge less the insulator's, and that for electrons is the insulator's conduction edge less the channel's. By our own rule, the glass's valence edge passes over one filled level for every 20 anions, which in oxides usually puts it 0.2 to 0.7 eV under the highest, and with nitrogen can put it further. Its conduction edge passes over up to as many empty levels that are spread over fewer than ten atoms.", "run_times": ["r²SCAN and HSE06 on the channel's crystal in our DFT code (4 atoms): 11 s on 16 vCPUs (Intel Xeon).", "melt, quench and vibrations of the glass with PET-MAD, 6 runs (111 atoms): 2,066 to 3,667 s each on 4 vCPUs (AMD EPYC).", "r²SCAN relaxation of the glass in our DFT code, 6 runs (111 atoms): 195 to 579 s each on 16 vCPUs (AMD EPYC, Intel Xeon).", "levels of the glass in our DFT code, once with HSE06 and twice with dielectric-dependent PBE0, 6 runs (111 atoms): 138 to 622 s each on 16 vCPUs (AMD EPYC, Intel Xeon).", "melt and quench of the insulator on the channel with PET-MAD, 10 runs (294 atoms): 1,301 to 6,378 s each on 16 vCPUs (AMD EPYC).", "r²SCAN relaxation of the stack in our DFT code, 10 runs (384 atoms): 486 to 2,043 s each on 16 vCPUs (AMD EPYC, Intel Xeon)."]}